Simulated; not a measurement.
{"formula": "Y5BiP4", "space_group": "R-3m", "property": "orbital make-up of the electronic states", "method": {"name": "r²SCAN, with Löwdin's projections of the states", "program": "our DFT code", "known_error": "In our tests on 61 crystals, our DFT code and VASP agreed within 0.05 eV on a centre and 1 point on a share nine times in ten, but another choice of orbitals often changes a share by 10 to 60% of itself, and typically moves a centre by 0.1 eV, or by 0.3 for an early metal's d and 0.7 for a metal's p."}, "notes": ["Our DFT code projects the states on free atoms' orbitals, made orthogonal by Löwdin's method, and our own script averages over energy, so counts and shares are approximate.", "A shell's centre is the mean energy of the middle 80% of its filled states, over all its element's atoms, and its marks are the means around their 10% and 90% points. Its count includes its share of the bonds, so a formally empty shell has one too.", "Energies are from the Fermi level, and states are counted down to −17 eV. A shell may have gaps between its marks, so its centre is a mean and needn't be a level. Weight in a distant band can pull a mark far out, and the centre too.", "Densities of states are of both spins, and are converged to about 5%, except beside narrow peaks and in dips. Those at the Fermi level are averaged over about 0.1 eV, so beside a steep edge they take in its tail.", "The rest of the states lies in shells that aren't named, such as most elements' outer s, or in no orbital, as between the atoms. Most metals' empty p shells aren't projected on, so their neighbours' counts and shares take in part of that weight.", "The d shell of Y is wide enough to take in part of the neighbours' states, so its weight in the filled states and at the Fermi level can be too high.", "These states are calculated without spin–orbit coupling, which would split Bi 6p."], "values": {"filled_shells": {"Y 4d": {"electrons_per_atom": 1.9, "centre_eV": null, "lower_mark_eV": null, "upper_mark_eV": -1.2}, "Bi 6s": {"electrons_per_atom": 1.6, "centre_eV": -10.63, "lower_mark_eV": -11.2, "upper_mark_eV": -9.6}, "Bi 6p": {"electrons_per_atom": 3.7, "centre_eV": -2.04, "lower_mark_eV": -3.6, "upper_mark_eV": -0.5}, "P 3p": {"electrons_per_atom": 4.0, "centre_eV": -2.66, "lower_mark_eV": -3.9, "upper_mark_eV": -1.6}}, "states_at_the_fermi_level_per_eV_per_atom": 0.17, "mean_states_per_eV_per_atom_in_ranges_from_the_fermi_level": {"−1.5 to 0 eV": 0.24, "−0.3 to 0 eV": 0.18, "0 to 0.3 eV": 0.17, "0 to 1.5 eV": 0.27}, "shares_at_the_fermi_level_percent": {"Y 4d": 61, "Bi 6p": 27, "P 3p": 9, "the rest": 3}, "states_at_the_fermi_level_per_eV_per_atom_of_its_element": {"Y 4d": 0.2, "Bi 6s": 0.002, "Bi 6p": 0.45, "P 3p": 0.036}}, "structure": {"cell": {"a": 4.063, "c": 51.217}, "sites": [["Y", "3a", 0, 0, 0], ["Y", "6c", 0, 0, 0.2078], ["Y", "6c", 0, 0, 0.3962], ["Bi", "3b", 0, 0, 0.5], ["P", "6c", 0, 0, 0.0957], ["P", "6c", 0, 0, 0.3015]], "relaxed_in": "r²SCAN", "starting_structure": "a calculated one, made by putting other elements into a structure from the Materials Project or the Crystallography Open Database and relaxing it with the learned potential PET-OMat"}, "ground_state": {"method": "r²SCAN", "program": "our DFT code", "energy_above_hull_meV_per_atom": 20, "magnetic_order": "none"}, "notes_on_the_results": {"notes": ["Part of Y 4d lies far down, among the s bands, which pull its lower mark down to −9.0 eV, and can pull its centre too, which comes out at −3.06 eV, so neither is given as a value.", "Within 1.5 eV of the Fermi level the density of states, per eV and atom and averaged over about 0.1 eV, is highest (0.59) at the lower end of that range. Within 1.5 eV of the Fermi level it is lowest (0.16) at −0.45 eV."]}, "run_times": {"this_property": ["Our DFT code, r²SCAN single point with density of states (10 atoms, 10×10×10 k-mesh, 19×19×19 k-mesh for the density of states): 56 s on 16 vCPUs (AMD EPYC)."]}}